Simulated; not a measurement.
{"formula": "RbF", "space_group": "Fm-3m", "property": "lattice thermal conductivity", "of": {"temperature_K": 300}, "method": {"name": "the phonons' Boltzmann equation with three-phonon, four-phonon and isotope scattering, and wave-like tunnelling between branches, on forces from r²SCAN", "program": "The DFT code, phono3py 4.13 and FourPhonon 1.3, with our own scripts for the force constants", "known_error": "In our tests near 300 K, some in PBEsol, crystals that were too anharmonic for this method or had imaginary modes came out at 0.3 to 4 times the measured value."}, "notes": ["Wavevectors q are in the reciprocal axes of the conventional cell.", "The remaining notes are on the crystal's structure and ground state.", "The gap of a halide in r²SCAN is typically 25 to 35% too narrow, by our tests."], "caution": "Some of these results are doubtful; see the notes after them.", "structure": {"cell": {"a": 5.635}, "sites": [["Rb", "4a", 0, 0, 0], ["F", "4b", 0.5, 0.5, 0.5]], "relaxed_in": "r²SCAN", "starting_structure": "a measured one from the Crystallography Open Database"}, "values": {"conductivity_W_per_m_K": null}, "ground_state": {"method": "r²SCAN", "program": "dft", "energy_above_hull_meV_per_atom": 0, "magnetic_order": "none"}, "notes_on_the_results": {"notes": ["The conductivity isn't settled, since in displacements as large as thermal motion's at 300 K the cubic forces are 31.1% of the harmonic ones, and we trust force constants of the lattice at rest only up to 30%. The fitted force constants give no imaginary phonon.", "Its phonons' widths are on average 11.5% of their frequencies, where we trust this perturbation theory only up to 8%. Without four-phonon scattering, whose calculated rates are unsure once they are so high, the mean width would be 6.7%. The solution itself came to 2.84 W/(m K), as a mean over directions. That and the figures below may be far off, and count as no values. In our tests, crystals that were too anharmonic mostly came out at 0.4 to 0.9 times their measured conductivities, but CuI at 4 times. The force constants were fitted to the forces in 72 randomly displaced supercells, with Born charges found by perturbation theory with r²SCAN.", "The heat capacity is 1.78 MJ/(m³ K). In displacements as large as classical thermal motion's, the cubic forces are 31% of the harmonic ones. The strongest bonds set that figure, which says little of a loosely held atom. Over all the modes, most of which carry little heat, the phonons' widths are on average 11.5% of their frequencies, and would be 6.7% without four-phonon scattering. Four-phonon collisions make 20% of the scattering of those that carry the heat.", "Half of the heat is carried by phonons below 43 cm⁻¹, and nine tenths below 82, in a spectrum that reaches 272 and whose widest gap runs from 123 to 158. Half is carried by free paths of over 18 nm, in modes that hold 2.1% of the heat capacity. Half is carried by phonons that are faster than 1.7 km/s, and half by those that live longer than 10 ps. These medians follow whichever modes still carry the heat, so more scattering can raise them.", "By frequency, in steps of 20 cm⁻¹ from zero, the shares of the heat are 23, 24, 25, 17, 6 and 3%, with 3% above 120. By branch, counted from the lowest at each wavevector, they are 44, 29, 25, 0, 0 and 3%.", "These are the 8 modes with the largest shares of the heat on this mesh of 9,261 wavevectors, each with its number of equivalent wavevectors, its frequency, speed and lifetime, and their joint share: branch 3 at q = (1/21, 1/21, 1/21), ×8, 16 cm⁻¹, 3.3 km/s, 140 ps, 8.4%; branch 1 at q = (2/21, 2/21, 0), ×12, 12 cm⁻¹, 1.6 km/s, 160 ps, 2.3%; branch 1 at q = (4/21, 2/21, 0), ×24, 19 cm⁻¹, 1.5 km/s, 94 ps, 2.2%; branch 1 at q = (2/21, 0, 0), ×6, 9 cm⁻¹, 1.5 km/s, 220 ps, 1.9%; branch 2 at q = (2/21, 0, 0), ×6, 9 cm⁻¹, 1.5 km/s, 220 ps, 1.9%; branch 2 at q = (1/7, 1/21, 1/21), ×24, 18 cm⁻¹, 2.3 km/s, 29 ps, 1.7%; branch 1 at q = (1/7, 1/21, 1/21), ×24, 16 cm⁻¹, 1.9 km/s, 34 ps, 1.4%; branch 3 at q = (2/21, 2/21, 2/21), ×8, 32 cm⁻¹, 3.2 km/s, 32 ps, 1.3%. The modes nearest Γ also stand for the longer waves that the mesh misses, so their shares, and those of the lowest frequencies, depend on the mesh. The four-phonon rates are sampled at random, so the lifetime and share of a mode that is scattered mostly that way can be far off.", "It would be 27% higher without four-phonon scattering, the same with one isotope of each element, and 1% higher by relaxation times. Tunnelling between modes gives 4% of it, or 0.12 W/(m K), which is left out of the shares of the heat above. Our own correction for the longest sound waves, which phono3py's mesh samples poorly, gives 7% of the conductivity. In grains of 100 nm, whose walls scatter every phonon, it is 2.07 W/(m K), or 73% as much. Of the heat in those grains, tunnelling aside, half is carried below 52 cm⁻¹ and nine tenths below 92, and the lowest three branches carry 96%. Tunnelling isn't calculated again for the mean values without four-phonon scattering, with one isotope of each element and in grains, but is held at 0.12 W/(m K).", "By the fitted force constants, the lowest optical mode at Γ is 158 cm⁻¹, with 82% of its kinetic energy on F and 18% on Rb; and the lowest mode of the waves that double the cell, at X, is 55 cm⁻¹, moving the atoms mostly across the wavevector, with 84% of its kinetic energy on Rb and 16% on F.", "At 300 K its phonons are strongly damped. Heat then also shifts their frequencies, which is left out, and can change the value by a third or more.", "A separate calculation of its harmonic spectrum, by frozen waves, found no imaginary mode at its own wavevectors."]}, "run_times": {"this_property": ["Drawing of randomly displaced supercells: 2 s on 4 vCPUs (Intel Xeon).", "r²SCAN single point, 76 runs: from 6 s (24 atoms, 6 k-points) to 26 s (32 atoms, 12 k-points) on 4 vCPUs (AMD EPYC), summing to 14 min.", "r²SCAN DFPT permittivity and Born charges with their ground state (2 atoms, 6×6×6 k-mesh, further k-points of its own for the field's response): 7 s on 4 vCPUs (AMD EPYC).", "phono3py and FourPhonon, phonon Boltzmann transport with three-phonon scattering and randomly sampled four-phonon processes, after a fit of force constants to given forces (2 atoms, 9,261 three-phonon q-points): 2.4 min on 16 vCPUs (Intel Xeon).", "Together these used 95 vCPU-minutes."]}}